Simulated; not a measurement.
{"material": "amorphous SiO₂/largely crystalline HfO₂ with an oxide layer of 50% Gd and 50% Sc, at 3.6×10¹⁴ cations/cm²", "family": "thinner and thicker dipole layers between amorphous silica and largely crystalline hafnia", "design": {"dopant": "Gd", "codopant": "Sc", "share": 50, "cations": 4}, "added_cations_1e14_per_cm2": {"Gd": 1.81, "Sc": 1.81}, "method": "Learned potentials made this structure. NEP89 quenched the two films, and PET-MAD relaxed them, and then, with every mass set to 25 u, melted the middle of the stack at 5000 K, held it at 3200 K for 4.5 ps, cooled it to 1400 K in 9 ps and then to 100 K, and relaxed it. r²SCAN in VASP at 420 eV (PAW, Γ point, dipole correction) then relaxed it for up to 12 steps, towards 0.12 eV/Å. Atoms tagged 0 stayed where the potentials put them, and those tagged 2 moved as one body. A threshold shift is the vacuum step of a blank, which is the same stack with a layer of HfO₂, less this stack's. The learned potential is poor for open 4f shells, so it melted Y in place of Gd, and only the DFT relaxation tells the two apart. There Gd is trivalent, with its 4f electrons held in the core, so their levels are left out of the gap. Our DFT code has no PAW file of Eu, Gd or Yb with 4f in the core, so VASP calculated these cells. The undoped ones are our DFT code's. The blank's layer has as many cations as this one. What HSE06 adds to the blank is taken from a blank with eight. No cell was tested for whether bonds still join the silica to the hafnia.", "check_against_measurements": "At this dose the method failed its check. With La, Al and Y, mean shifts from the blank were 0.165 V off, where predicting no shift gives 0.166, though the three came out in the measured order. From the stack with no layer, which wasn't the check's zero, they were 0.05 V off. The measured values were interpolated or scaled from other doses, and the other elements and quantities are unchecked at this one. Measured with Gd alone, in other stacks: about −0.35 V from a cap of unknown dose, though +0.11 V without the gate's silicon overlayer (Caraveo-Frescas et al., Applied Physics Letters, 2012). Measured with Sc alone, in other stacks: −0.05 V for a whole film of its oxide, with fixed charge taken out (Adachi et al., ECS Transactions 11(4), 157, 2007).", "limits": "There is no silicon channel, gate metal or fixed charge, and the layer was put at the interface by hand. The potentials have no explicit long-range electrostatics. PET-MAD's energies favour large dipoles more than r²SCAN's do, so it probably exaggerates differences between layers. The slab's free faces can set its gap. The melt's height is fixed by an assumed volume for each oxide, which the added thickness mostly repeats.", "note": "This is one small glass. Its step scatters from glass to glass by 0.6 to 1.2 V, depending on the layer, so only the mean of many is a prediction. A state's shares are of its weight inside VASP's PAW spheres, and another division would give other shares.", "zero_of_the_shifts": "The blank only adds HfO₂ to HfO₂, which should shift nothing, yet its vacuum step lies 0.21 ± 0.05 V from that of the stack with no layer, for an unknown cause. So the zero of these shifts is unsure by about that much, and those from the blank were mostly more negative than the measured ones. This layer's mean shift is negative from the blank and positive from the stack with no layer, so the calculation doesn't show which way it moves a threshold.", "threshold_shift_of_all_cells_V": {"mean": -0.132, "standard_error": 0.083, "cells": 128, "mean_from_the_stack_with_no_layer": 0.081}, "r2SCAN": {"vacuum_step_hafnia_less_silica_eV": -1.527, "slab_gap_eV": 4.32, "highest_filled_state_shares": {"O": 0.93, "Si": 0.0, "Hf": 0.07, "Sc": 0.0, "Gd": 0.0}, "lowest_empty_state_shares": {"O": 0.12, "Si": 0.0, "Hf": 0.87, "Sc": 0.0, "Gd": 0.01}, "threshold_shift_V": 0.125, "largest_force_left_eV_per_angstrom": 0.186, "dopants": {"Gd": {"effective_coordination_number": 5.69, "oxygen_bond_angstrom": 2.379, "share_of_its_oxygens_on_Si": 0.38, "share_of_its_oxygens_on_Hf": 0.85}, "Sc": {"effective_coordination_number": 4.83, "oxygen_bond_angstrom": 2.044, "share_of_its_oxygens_on_Si": 0.27, "share_of_its_oxygens_on_Hf": 0.73}}, "Si_O_Si_bridges": 43, "oxygens_on_one_Si": 10, "O_O_bonds": 0}, "structure_from_the_learned_potentials": {"cell_angstrom": [10.5, 10.5, 28.0], "elements": "O O O Si O Si Si Si Si O O O Si O O Si O O Si O Si O O Si O Si O Si O Si O O O O O Si O O Si O Si O O O O O O Si O O O O O O O Si O Si Si Si Si O Si O O O O O Si O O O O Hf O Hf Hf O O O O O O O O O Hf Hf O O O Hf O Hf O O O O Hf O Hf O O O Hf O Hf Hf O O O O Hf Hf Hf O Hf Hf O Hf O O O Hf Hf Hf O O O Hf O Hf O O O O O O O O Hf O O O O O O Sc O Gd Gd Sc O O", "tags": "1010011110010111110000110000100011111101010100100001000111101011010101002212212212222111212111222221221121112122122111121111221212211121211112221111111111", "positions_angstrom": [[3.096, 5.425, 10.192], [8.64, 5.703, 7.67], [2.049, 9.764, 9.285], [5.654, 4.928, 6.861], [6.681, 10.021, 8.97], [6.085, 0.992, 9.244], [10.109, 3.838, 13.462], [2.923, 6.393, 11.517], [1.769, 4.901, 9.372], [6.353, 4.644, 8.307], [8.553, 8.902, 7.552], [0.606, 2.809, 12.61], [1.719, 0.686, 8.651], [8.436, 0.719, 12.176], [7.131, 6.165, 11.756], [9.355, 7.89, 13.945], [4.846, 1.045, 10.292], [0.425, 7.663, 13.929], [2.967, 1.622, 6.082], [2.766, 3.223, 5.771], [8.082, 9.222, 9.05], [2.188, 3.916, 8.14], [7.936, 7.881, 9.93], [0.678, 2.636, 10.942], [8.873, 7.211, 5.523], [7.969, 4.474, 8.517], [9.904, 9.843, 5.511], [2.728, 4.519, 6.725], [9.819, 4.634, 17.873], [0.227, 0.651, 6.052], [0.451, 7.987, 6.893], [4.494, 1.259, 5.589], [9.696, 2.235, 10.504], [9.101, 10.24, 9.803], [8.292, 4.56, 10.056], [2.776, 8.367, 9.494], [1.577, 1.623, 10.016], [6.296, 8.716, 11.79], [8.563, 2.838, 6.129], [3.471, 2.332, 12.227], [8.208, 5.837, 6.1], [7.299, 1.74, 9.996], [2.876, 1.287, 7.676], [8.934, 3.043, 14.329], [8.455, 3.114, 7.743], [5.592, 3.574, 5.995], [0.886, 4.138, 10.442], [9.53, 8.482, 6.339], [0.432, 0.506, 7.668], [6.58, 5.996, 6.052], [1.726, 0.815, 5.39], [2.074, 7.616, 10.782], [4.114, 5.325, 6.986], [0.811, 6.047, 8.679], [7.326, 1.817, 5.714], [7.548, 7.704, 11.5], [3.998, 9.986, 12.207], [4.414, 1.081, 11.862], [4.707, 8.654, 11.528], [1.43, 6.865, 7.427], [8.64, 1.061, 10.614], [1.761, 5.754, 6.276], [7.916, 4.75, 11.615], [9.345, 4.796, 12.389], [8.563, 4.352, 5.444], [4.21, 7.226, 12.148], [5.712, 1.647, 7.828], [4.324, 8.602, 9.946], [5.797, 2.002, 6.257], [8.777, 8.088, 12.444], [2.737, 7.598, 8.057], [9.898, 2.016, 5.748], [8.195, 3.028, 20.796], [9.669, 10.027, 22.181], [7.198, 9.883, 17.059], [9.67, 3.027, 22.181], [1.831, 8.277, 21.078], [4.189, 6.082, 17.24], [0.464, 4.775, 22.549], [2.944, 6.527, 20.793], [6.561, 4.838, 18.987], [5.665, 6.529, 20.6], [8.523, 1.278, 22.61], [3.272, 4.777, 22.608], [8.193, 6.53, 20.797], [2.444, 5.501, 12.767], [3.782, 3.528, 13.895], [2.735, 8.183, 17.138], [0.464, 8.278, 22.552], [7.047, 3.554, 12.234], [5.664, 10.028, 20.6], [5.837, 9.953, 18.518], [1.458, 6.424, 16.784], [0.205, 6.49, 18.43], [0.418, 3.026, 20.593], [5.713, 1.277, 22.556], [2.947, 3.028, 20.793], [8.524, 8.28, 22.61], [4.418, 3.026, 22.183], [1.884, 1.473, 18.886], [7.082, 1.279, 21.085], [3.271, 1.278, 22.606], [5.927, 8.328, 15.093], [4.854, 0.753, 17.316], [7.083, 4.778, 21.083], [8.511, 6.686, 14.759], [5.724, 6.629, 18.492], [7.827, 8.126, 16.228], [0.415, 10.026, 20.594], [7.177, 3.194, 16.909], [0.416, 6.528, 20.594], [8.525, 4.78, 22.609], [7.485, 1.948, 13.328], [7.08, 8.279, 21.086], [1.834, 4.776, 21.078], [5.283, 4.796, 14.245], [5.024, 6.518, 15.254], [2.906, 1.426, 17.112], [0.171, 4.762, 14.655], [4.415, 10.027, 22.184], [1.616, 8.013, 18.82], [7.05, 1.103, 15.079], [1.645, 4.802, 18.954], [2.666, 4.671, 17.19], [1.832, 1.278, 21.077], [9.669, 6.528, 22.181], [6.894, 8.186, 18.967], [5.713, 4.777, 22.554], [1.559, 2.982, 16.826], [4.416, 6.526, 22.184], [5.668, 3.027, 20.599], [5.896, 3.042, 18.406], [9.22, 7.308, 17.455], [8.901, 9.131, 14.908], [3.271, 8.277, 22.606], [6.667, 6.35, 16.67], [0.464, 1.278, 22.549], [6.863, 1.296, 18.927], [3.268, 7.486, 15.212], [9.639, 1.645, 17.66], [0.34, 2.882, 18.46], [2.943, 10.028, 20.794], [8.192, 10.028, 20.797], [5.712, 8.277, 22.559], [4.483, 8.45, 18.141], [4.033, 3.27, 17.795], [2.848, 4.683, 15.207], [7.94, 1.294, 16.899], [3.768, 1.961, 15.141], [8.636, 4.813, 16.035], [5.199, 0.071, 15.003], [1.608, 6.262, 14.506], [5.592, 1.209, 13.004], [2.556, 10.042, 16.54]]}, "structure_after_r2SCAN": {"cell_angstrom": [10.5, 10.5, 28.0], "elements": "O O O Si O Si Si Si Si O O O Si O O Si O O Si O Si O O Si O Si O Si O Si O O O O O Si O O Si O Si O O O O O O Si O O O O O O O Si O Si Si Si Si O Si O O O O O Si O O O O Hf O Hf Hf O O O O O O O O O Hf Hf O O O Hf O Hf O O O O Hf O Hf O O O Hf O Hf Hf O O O O Hf Hf Hf O Hf Hf O Hf O O O Hf Hf Hf O O O Hf O Hf O O O O O O O O Hf O O O O O O Sc O Gd Gd Sc O O", "tags": "1010011110010111110000110000100011111101010100100001000111101011010101002212212212222111212111222221221121112122122111121111221212211121211112221111111111", "positions_angstrom": [[3.103, 5.432, 10.13], [8.64, 5.703, 7.67], [2.113, 9.779, 9.28], [5.654, 4.928, 6.861], [6.681, 10.021, 8.97], [6.071, 0.982, 9.229], [10.097, 3.661, 13.456], [2.927, 6.368, 11.47], [1.759, 4.89, 9.364], [6.353, 4.644, 8.307], [8.553, 8.902, 7.552], [0.601, 2.684, 12.594], [1.719, 0.686, 8.651], [8.302, 0.705, 12.129], [7.224, 6.128, 11.782], [9.448, 7.699, 13.952], [4.825, 0.976, 10.278], [0.513, 7.46, 13.938], [2.967, 1.622, 6.082], [2.766, 3.223, 5.771], [8.082, 9.222, 9.05], [2.188, 3.916, 8.14], [7.985, 7.879, 9.94], [0.675, 2.601, 10.935], [8.873, 7.211, 5.523], [7.969, 4.474, 8.517], [9.904, 9.843, 5.511], [2.728, 4.519, 6.725], [9.875, 4.149, 17.853], [0.227, 0.651, 6.052], [0.451, 7.987, 6.893], [4.494, 1.259, 5.589], [9.678, 2.233, 10.506], [9.092, 10.257, 9.791], [8.351, 4.571, 10.04], [2.815, 8.371, 9.481], [1.55, 1.602, 9.994], [6.367, 8.641, 11.812], [8.563, 2.838, 6.129], [3.223, 2.092, 12.168], [8.208, 5.837, 6.1], [7.275, 1.763, 9.949], [2.876, 1.287, 7.676], [8.897, 2.844, 14.27], [8.455, 3.114, 7.743], [5.592, 3.574, 5.995], [0.913, 4.105, 10.45], [9.53, 8.482, 6.339], [0.432, 0.506, 7.668], [6.58, 5.996, 6.052], [1.726, 0.815, 5.39], [2.124, 7.641, 10.779], [4.114, 5.325, 6.986], [0.811, 6.047, 8.679], [7.326, 1.817, 5.714], [7.653, 7.662, 11.516], [4.139, 9.868, 12.269], [4.328, 0.979, 11.81], [4.792, 8.538, 11.494], [1.43, 6.865, 7.427], [8.605, 1.077, 10.585], [1.761, 5.754, 6.276], [7.978, 4.696, 11.603], [9.39, 4.685, 12.41], [8.563, 4.352, 5.444], [4.277, 7.113, 12.085], [5.712, 1.647, 7.828], [4.378, 8.58, 9.928], [5.797, 2.002, 6.257], [8.873, 8.055, 12.47], [2.737, 7.598, 8.057], [9.898, 2.016, 5.748], [8.246, 2.529, 20.631], [9.72, 9.528, 22.016], [7.192, 9.472, 16.911], [9.721, 2.528, 22.016], [1.882, 7.778, 20.912], [4.225, 5.638, 17.122], [0.516, 4.276, 22.383], [2.995, 6.028, 20.628], [6.602, 4.337, 18.825], [5.716, 6.03, 20.434], [8.574, 0.779, 22.444], [3.323, 4.278, 22.442], [8.244, 6.031, 20.632], [2.37, 5.478, 12.657], [3.886, 3.01, 13.882], [2.818, 7.723, 17.058], [0.515, 7.779, 22.386], [7.095, 3.486, 12.152], [5.715, 9.528, 20.435], [5.89, 9.501, 18.386], [1.536, 5.974, 16.693], [0.286, 5.994, 18.309], [0.469, 2.527, 20.428], [5.764, 0.778, 22.391], [2.998, 2.528, 20.627], [8.575, 7.78, 22.444], [4.469, 2.527, 22.018], [1.925, 0.989, 18.762], [7.133, 0.779, 20.92], [3.322, 0.779, 22.441], [5.983, 7.885, 15.028], [4.904, 0.392, 17.316], [7.134, 4.279, 20.918], [8.549, 6.458, 14.641], [5.774, 6.135, 18.356], [7.859, 7.71, 16.175], [0.466, 9.527, 20.429], [7.226, 2.707, 16.774], [0.467, 6.029, 20.429], [8.576, 4.281, 22.443], [7.377, 1.892, 13.311], [7.131, 7.78, 20.921], [1.885, 4.276, 20.912], [5.376, 4.316, 14.234], [5.075, 6.08, 15.152], [2.96, 0.976, 17.024], [0.166, 4.508, 14.696], [4.466, 9.528, 22.019], [1.667, 7.545, 18.707], [6.992, 0.709, 14.884], [1.722, 4.328, 18.803], [2.71, 4.205, 17.021], [1.883, 0.778, 20.912], [9.72, 6.029, 22.015], [6.956, 7.702, 18.789], [5.764, 4.277, 22.388], [1.609, 2.521, 16.703], [4.467, 6.027, 22.018], [5.719, 2.527, 20.434], [5.942, 2.513, 18.244], [9.247, 6.706, 17.315], [9.008, 8.855, 15.031], [3.322, 7.778, 22.44], [6.702, 5.899, 16.531], [0.515, 0.779, 22.383], [6.951, 0.81, 18.801], [3.344, 7.074, 15.136], [9.714, 1.16, 17.498], [0.386, 2.398, 18.316], [2.994, 9.528, 20.628], [8.244, 9.529, 20.632], [5.763, 7.778, 22.393], [4.559, 7.984, 18.026], [4.085, 2.847, 17.633], [2.886, 4.25, 15.03], [8.032, 0.813, 16.656], [3.757, 1.472, 15.1], [8.646, 4.516, 16.059], [5.165, -0.398, 14.838], [1.628, 5.959, 14.451], [5.407, 1.405, 12.988], [2.738, 9.579, 16.429]]}, "run_times": ["melt and quench of 2 cells with the learned potential PET-MAD, 64 runs (154 atoms): 2,725 to 5,747 s each on 4 vCPUs (AMD EPYC, Intel Xeon).", "r²SCAN relaxation in VASP, 128 runs (154 atoms): 889 to 4,118 s each on 16 vCPUs (AMD EPYC, Intel Xeon).", "HSE06 single point in VASP, 4 runs (154 atoms): 1,072 to 1,148 s each on 16 vCPUs (AMD EPYC, Intel Xeon)."]}